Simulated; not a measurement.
{"material": "MgIn on 6H-SiC(000-1)", "family": "contacts to silicon carbide", "design": {"semiconductor": "6H-SiC", "face": "(000-1)", "contact": "MgIn"}, "name": "MgIn on 6H-SiC(000-1)", "semiconductor": "6H-SiC", "semiconductor_face": "(000-1)", "contact": "MgIn", "contact_structure": "relaxed from COD 1538230", "contact_space_group": "P4/mmm", "spin": "none, so any magnetic order is left out", "terminating_element": null, "segregated_element": null, "method": "Periodic cells of alternating semiconductor and contact, each with two interfaces and its own orientation of the contact, which takes the strain. The learned potential PET-MAD chose each cell's endings and arrangement. Our DFT code then relaxed all but the semiconductor's middle in r²SCAN (PAW, 480 eV). A barrier joins r²SCAN's Fermi level to the bulk's HSE06 band edges through the electrostatic potential in that middle, with spin–orbit coupling in the valence edge. It is the named face's, and the interface energy is the mean of that face's and the opposite one's. The interface energy is against the bulk semiconductor and the strained contact, whose strain energy is the learned potential's, at the chemical potentials given, which are in the middle of any range that is left free, and against the pure element for any added atoms. That with no reservoir has each cell at the potentials that favour it least, of those that the two crystals allow. A relaxation has settled once its forces are under 0.12 eV/Å and the next step promises under 0.03 eV, or once they are under 0.35 eV/Å and two steps have gained under 0.03 eV.", "check_against_measurements": {"summary": "This method failed its comparison with measurements on such contacts. Against 8 published barriers of cleanly laid or reacted contacts on bare 6H-SiC, it was 0.39 eV off (root mean square), and 0.18 eV too high on average. Seven more, on oxygen-covered 3C-SiC, were 0.71 eV too low. Over all 15, the difference between two contacts was 0.51 eV off, which is worse than the 0.41 eV of predicting none, and had the right sign in only 12 of 23 pairs that differ by 0.2 eV or more. Most compounds, and interface energies, are unchecked. The calculated gaps are 0.11 to 0.14 eV under the measured ones in Hara's thesis (Kyoto University). So these values are this method's, and aren't known to be a real contact's.", "properties": {}}, "notes": ["on this polar face the barrier is rough, as the potential's slope in the semiconductor's middle is followed in a straight line to the face", "every interface is clean and at 0 K; the search lets the outer 3 to 4 Å of each crystal mix, which for a reactive metal can take up most or all of the contact, as that may be only 11 Å thick", "the search is short and can miss the lowest arrangement, and the barriers have no image lowering or band bending", "the k-mesh is shifted to leave out the zone's centre, so states at a band's very edge aren't sampled; a negative barrier means that the Fermi level lies in the band, and its size is rough", "VASP supplied the band edges' small steps from the k-mesh to the true extrema, and the spin–orbit shift", "the search could add or remove outer atoms, so the element that meets the contact needn't be the one that usually ends this face"], "electron_barrier_eV": 1.1, "hole_barrier_eV": 1.81, "hse06_band_gap_eV": 2.91, "interface_energy_J_per_m2": 1.39, "interface_energy_with_no_reservoir_J_per_m2": 1.45, "values_are": "means over the cells", "cells_without_a_result": 0, "barrier_standard_error_eV": 0.48, "barrier_standard_error_is": "from these cells' scatter", "chemical_potentials_against_the_elements_eV": {"Si": -0.36, "C": -0.36, "Mg": -0.14, "In": -0.14}, "cells": [{"contact_face": "(101)", "contact_strains_percent": [-2.0, -4.3], "area_angstrom2": 32.8, "formula": "C36In11Mg13Si36", "electron_barrier_eV": 0.62, "hole_barrier_eV": 2.29, "interface_energy_J_per_m2": 1.2, "rough_electron_barrier_at_the_opposite_face_eV": 1.44, "k_mesh": [6, 6, 1], "largest_force_eV_per_angstrom": 0.068, "relaxation_settled": true, "thickest_mixed_layer_angstrom": 0.0, "contact_atoms": 24, "contact_atoms_over_3.6_angstrom_from_the_semiconductors": 16, "structure_from_the_learned_potential": {"lattice_angstrom": [[6.153, 0.0, 0.0], [3.077, 5.329, 0.0], [1.232, 2.492, 38.259]], "species": ["In", "In", "Mg", "Mg", "Mg", "Mg", "In", "In", "Si", "Si", "Si", "Si", "C", "C", "C", "C", "Si", "Si", "Si", "Si", "C", "C", "C", "C", "Si", "Si", "Si", "Si", "C", "C", "C", "C", "Si", "Si", "Si", "Si", "C", "C", "C", "C", "Si", "Si", "Si", "Si", "C", "C", "C", "C", "Si", "Si", "Si", "Si", "C", "C", "C", "C", "Si", "Si", "Si", "Si", "C", "C", "C", "C", "Si", "Si", "Si", "Si", "C", "C", "C", "C", "Si", "Si", "Si", "Si", "C", "C", "C", "C", "Mg", "Mg", "Mg", "Mg", "In", "In", "In", "Mg", "In", "In", "Mg", "Mg", "In", "In", "Mg", "Mg"], "cartesian_positions_angstrom": [[1.557, 2.663, -15.695], [3.094, 0.002, -15.695], [4.635, 2.672, -15.682], [0.02, 0.007, -15.69], [3.045, 1.746, -13.118], [7.66, 4.411, -13.12], [4.57, 4.406, -13.09], [6.109, 1.741, -13.09], [3.08, 1.78, -10.406], [7.695, 4.445, -10.406], [4.613, 4.442, -10.38], [6.152, 1.777, -10.38], [6.154, 3.555, -9.768], [1.539, 0.89, -9.767], [4.615, 0.891, -9.762], [3.077, 3.555, -9.762], [4.616, 0.891, -7.872], [1.538, 0.89, -7.871], [6.153, 3.554, -7.871], [3.078, 3.555, -7.872], [7.692, 2.666, -7.253], [6.153, 5.331, -7.254], [4.615, 2.667, -7.251], [3.077, 5.331, -7.25], [0.001, 0.001, -5.352], [1.539, 2.666, -5.352], [6.155, 5.33, -5.352], [4.616, 2.665, -5.352], [4.616, 0.889, -4.722], [6.154, 3.553, -4.723], [1.539, 0.889, -4.723], [3.078, 3.553, -4.722], [4.615, 0.888, -2.831], [6.153, 3.553, -2.831], [1.538, 0.888, -2.831], [3.077, 3.553, -2.831], [3.077, 1.776, -2.204], [4.615, 4.441, -2.204], [6.153, 1.776, -2.204], [7.692, 4.441, -2.204], [3.077, 1.776, -0.317], [4.615, 4.441, -0.317], [6.153, 1.776, -0.317], [7.692, 4.441, -0.317], [0.0, 0.0, 0.307], [1.538, 2.664, 0.307], [6.153, 5.329, 0.307], [4.615, 2.664, 0.307], [0.0, 0.0, 2.2], [1.538, 2.664, 2.2], [6.153, 5.329, 2.2], [4.615, 2.664, 2.2], [3.077, 1.776, 2.831], [4.615, 4.441, 2.831], [6.153, 1.776, 2.831], [7.692, 4.441, 2.831], [3.077, 1.774, 4.715], [4.616, 4.439, 4.715], [6.153, 1.775, 4.715], [7.691, 4.439, 4.715], [4.615, 0.886, 5.35], [6.153, 3.55, 5.351], [1.538, 0.886, 5.35], [3.077, 3.551, 5.348], [3.077, 3.55, 7.223], [4.615, 0.885, 7.226], [6.154, 3.549, 7.227], [1.538, 0.885, 7.226], [1.54, 2.662, 7.865], [3.077, -0.003, 7.864], [-0.0, -0.005, 7.866], [4.613, 2.662, 7.866], [3.079, -0.002, 9.741], [1.542, 2.663, 9.743], [0.002, -0.005, 9.744], [4.615, 2.663, 9.744], [1.54, 0.886, 10.427], [6.155, 3.55, 10.428], [4.617, 0.886, 10.436], [3.078, 3.55, 10.446], [6.151, 1.778, 12.01], [4.632, 4.454, 12.032], [3.076, 1.762, 12.036], [7.677, 4.45, 12.037], [7.666, 2.639, 14.514], [4.595, 2.657, 14.52], [3.067, 5.302, 14.521], [6.137, 5.31, 14.67], [2.922, 1.676, 17.305], [7.53, 4.351, 17.306], [5.994, 1.682, 17.137], [4.434, 4.334, 17.204], [1.327, 0.758, 19.881], [5.941, 3.424, 19.882], [4.419, 0.771, 19.952], [2.873, 3.431, 19.929]]}, "structure_relaxed_in_r2scan": {"lattice_angstrom": [[6.153, 0.0, 0.0], [3.077, 5.329, 0.0], [1.304, 2.528, 38.296]], "species": ["In", "In", "Mg", "Mg", "Mg", "Mg", "In", "In", "Si", "Si", "Si", "Si", "C", "C", "C", "C", "Si", "Si", "Si", "Si", "C", "C", "C", "C", "Si", "Si", "Si", "Si", "C", "C", "C", "C", "Si", "Si", "Si", "Si", "C", "C", "C", "C", "Si", "Si", "Si", "Si", "C", "C", "C", "C", "Si", "Si", "Si", "Si", "C", "C", "C", "C", "Si", "Si", "Si", "Si", "C", "C", "C", "C", "Si", "Si", "Si", "Si", "C", "C", "C", "C", "Si", "Si", "Si", "Si", "C", "C", "C", "C", "Mg", "Mg", "Mg", "Mg", "In", "In", "In", "Mg", "In", "In", "Mg", "Mg", "In", "In", "Mg", "Mg"], "cartesian_positions_angstrom": [[1.58, 2.685, -15.69], [3.119, 0.02, -15.69], [4.666, 2.69, -15.652], [0.05, 0.025, -15.646], [3.055, 1.76, -13.089], [7.669, 4.423, -13.087], [4.591, 4.425, -13.056], [6.131, 1.758, -13.056], [3.077, 1.777, -10.41], [7.693, 4.442, -10.413], [4.612, 4.438, -10.37], [6.15, 1.774, -10.37], [6.152, 3.552, -9.761], [1.536, 0.887, -9.761], [4.614, 0.888, -9.756], [3.076, 3.552, -9.756], [4.614, 0.887, -7.87], [1.536, 0.887, -7.869], [6.151, 3.551, -7.869], [3.076, 3.552, -7.87], [7.69, 2.663, -7.245], [6.152, 5.328, -7.245], [4.614, 2.663, -7.241], [3.075, 5.328, -7.24], [-0.001, -0.0, -5.35], [1.537, 2.664, -5.351], [6.152, 5.328, -5.351], [4.614, 2.664, -5.35], [4.614, 0.888, -4.716], [6.153, 3.552, -4.716], [1.538, 0.888, -4.716], [3.076, 3.552, -4.716], [4.615, 0.888, -2.831], [6.153, 3.553, -2.831], [1.538, 0.888, -2.831], [3.077, 3.553, -2.831], [3.077, 1.776, -2.204], [4.615, 4.441, -2.204], [6.153, 1.776, -2.204], [7.692, 4.441, -2.204], [3.077, 1.776, -0.317], [4.615, 4.441, -0.317], [6.153, 1.776, -0.317], [7.692, 4.441, -0.317], [0.0, 0.0, 0.307], [1.538, 2.664, 0.307], [6.153, 5.329, 0.307], [4.615, 2.664, 0.307], [0.0, 0.0, 2.2], [1.538, 2.664, 2.2], [6.153, 5.329, 2.2], [4.615, 2.664, 2.2], [3.077, 1.776, 2.831], [4.615, 4.441, 2.831], [6.153, 1.776, 2.831], [7.692, 4.441, 2.831], [3.076, 1.775, 4.715], [4.614, 4.44, 4.715], [6.152, 1.775, 4.715], [7.691, 4.44, 4.715], [4.614, 0.887, 5.347], [6.152, 3.551, 5.348], [1.537, 0.887, 5.347], [3.076, 3.551, 5.346], [3.075, 3.551, 7.228], [4.613, 0.886, 7.23], [6.152, 3.551, 7.231], [1.537, 0.886, 7.23], [1.538, 2.663, 7.859], [3.075, -0.002, 7.859], [-0.002, -0.003, 7.859], [4.612, 2.663, 7.859], [3.072, -0.004, 9.745], [1.536, 2.662, 9.746], [-0.003, -0.004, 9.746], [4.611, 2.662, 9.746], [1.533, 0.885, 10.418], [6.149, 3.547, 10.418], [4.613, 0.886, 10.423], [3.074, 3.55, 10.433], [6.147, 1.771, 12.016], [4.625, 4.444, 12.041], [3.071, 1.752, 12.033], [7.669, 4.445, 12.033], [7.668, 2.648, 14.468], [4.599, 2.661, 14.539], [3.068, 5.313, 14.539], [6.128, 5.312, 14.653], [2.917, 1.686, 17.261], [7.538, 4.341, 17.261], [6.002, 1.685, 17.153], [4.45, 4.341, 17.245], [1.353, 0.781, 19.947], [5.973, 3.438, 19.946], [4.444, 0.784, 19.966], [2.899, 3.444, 19.984]]}}, {"contact_face": "(111)", "contact_strains_percent": [-0.1, -2.6], "area_angstrom2": 65.6, "formula": "C72In17Mg20Si72", "electron_barrier_eV": 1.59, "hole_barrier_eV": 1.32, "interface_energy_J_per_m2": 1.58, "rough_electron_barrier_at_the_opposite_face_eV": 1.43, "k_mesh": [6, 2, 1], "largest_force_eV_per_angstrom": 0.105, "relaxation_settled": true, "thickest_mixed_layer_angstrom": 0.0, "contact_atoms": 37, "contact_atoms_over_3.6_angstrom_from_the_semiconductors": 23, "structure_from_the_learned_potential": {"lattice_angstrom": [[4.615, 2.664, 0.0], [-6.153, 10.658, 0.0], [-1.485, -2.322, 36.192]], "species": ["Mg", "Mg", "Mg", "Mg", "Mg", "Mg", "In", "In", "In", "In", "In", "Si", "Si", "Si", "Si", "Si", "Si", "Si", "Si", "C", "C", "C", "C", "C", "C", "C", "C", "Si", "Si", "Si", "Si", "Si", "Si", "Si", "Si", "C", "C", "C", "C", "C", "C", "C", "C", "Si", "Si", "Si", "Si", "Si", "Si", "Si", "Si", "C", "C", "C", "C", "C", "C", "C", "C", "Si", "Si", "Si", "Si", "Si", "Si", "Si", "Si", "C", "C", "C", "C", "C", "C", "C", "C", "Si", "Si", "Si", "Si", "Si", "Si", "Si", "Si", "C", "C", "C", "C", "C", "C", "C", "C", "Si", "Si", "Si", "Si", "Si", "Si", "Si", "Si", "C", "C", "C", "C", "C", "C", "C", "C", "Si", "Si", "Si", "Si", "Si", "Si", "Si", "Si", "C", "C", "C", "C", "C", "C", "C", "C", "Si", "Si", "Si", "Si", "Si", "Si", "Si", "Si", "C", "C", "C", "C", "C", "C", "C", "C", "Si", "Si", "Si", "Si", "Si", "Si", "Si", "Si", "C", "C", "C", "C", "C", "C", "C", "C", "Mg", "Mg", "Mg", "Mg", "Mg", "Mg", "In", "In", "In", "Mg", "Mg", "In", "In", "In", "Mg", "Mg", "Mg", "In", "In", "In", "Mg", "Mg", "Mg", "In", "In", "In"], "cartesian_positions_angstrom": [[-3.924, 8.768, -15.569], [1.189, 7.778, -15.569], [1.897, 3.001, -15.479], [-1.52, 9.77, -13.406], [-0.019, 1.717, -13.295], [-1.484, 4.43, -13.222], [-3.036, 7.098, -13.114], [-3.077, 12.366, -13.064], [-0.029, 7.105, -12.999], [1.525, 4.497, -13.024], [-4.649, 9.785, -12.96], [-1.54, 9.774, -10.45], [0.002, 1.781, -10.434], [-1.538, 4.442, -10.423], [-3.08, 7.106, -10.39], [0.004, 7.11, -10.359], [3.073, 1.778, -10.371], [1.541, 4.443, -10.361], [-4.616, 9.768, -10.346], [-0.007, 8.893, -9.771], [-1.542, 6.217, -9.767], [-3.067, 8.883, -9.768], [-0.003, 3.552, -9.77], [3.084, 3.557, -9.763], [1.532, 0.895, -9.759], [-1.544, 11.539, -9.762], [1.545, 6.223, -9.753], [-0.002, 8.888, -7.876], [-1.54, 6.217, -7.874], [-0.002, 3.553, -7.877], [-3.072, 8.882, -7.874], [3.08, 3.555, -7.871], [-1.541, 11.543, -7.871], [1.541, 6.219, -7.866], [1.535, 0.892, -7.869], [-1.536, 7.994, -7.252], [-0.001, 5.329, -7.253], [-4.614, 7.997, -7.253], [-3.079, 5.333, -7.252], [1.538, 2.668, -7.251], [-1.539, 13.322, -7.25], [3.079, 5.33, -7.249], [-3.079, 10.658, -7.252], [-4.614, 7.995, -5.353], [-3.077, 10.658, -5.352], [-3.077, 5.33, -5.353], [-1.537, 7.994, -5.352], [-1.537, 2.665, -5.351], [0.0, 5.329, -5.354], [0.001, -0.0, -5.352], [1.539, 2.666, -5.352], [-1.538, 11.546, -4.722], [1.538, 0.888, -4.722], [0.0, 8.882, -4.722], [-3.076, 8.882, -4.722], [1.538, 6.218, -4.722], [-1.538, 6.217, -4.723], [3.078, 3.553, -4.722], [0.001, 3.553, -4.722], [-1.538, 11.546, -2.831], [1.538, 0.888, -2.831], [0.0, 8.882, -2.831], [-3.077, 8.882, -2.831], [1.538, 6.217, -2.831], [-1.538, 6.217, -2.831], [3.077, 3.553, -2.831], [0.0, 3.553, -2.831], [-3.077, 12.434, -2.204], [0.0, 1.776, -2.204], [-1.538, 9.77, -2.204], [-4.615, 9.77, -2.204], [0.0, 7.105, -2.204], [-3.077, 7.105, -2.204], [1.538, 4.441, -2.204], [-1.538, 4.441, -2.204], [-3.077, 12.434, -0.317], [0.0, 1.776, -0.317], [-1.538, 9.77, -0.317], [-4.615, 9.77, -0.317], [0.0, 7.105, -0.317], [-3.077, 7.105, -0.317], [1.538, 4.441, -0.317], [-1.538, 4.441, -0.317], [-4.615, 7.993, 0.307], [-3.077, 10.658, 0.307], [-3.077, 5.329, 0.307], [-1.538, 7.993, 0.307], [-1.538, 2.664, 0.307], [0.0, 5.329, 0.307], [0.0, 0.0, 0.307], [1.538, 2.664, 0.307], [-4.615, 7.993, 2.2], [-3.077, 10.658, 2.2], [-3.077, 5.329, 2.2], [-1.538, 7.993, 2.2], [-1.538, 2.664, 2.2], [0.0, 5.329, 2.2], [0.0, 0.0, 2.2], [1.538, 2.664, 2.2], [-3.077, 12.434, 2.831], [0.0, 1.776, 2.831], [-1.538, 9.77, 2.831], [-4.615, 9.77, 2.831], [0.0, 7.105, 2.831], [-3.077, 7.105, 2.831], [1.538, 4.441, 2.831], [-1.538, 4.441, 2.831], [-3.076, 12.435, 4.719], [0.001, 1.776, 4.72], [-1.539, 9.766, 4.722], [-4.615, 9.767, 4.72], [-0.0, 7.102, 4.721], [-3.077, 7.103, 4.721], [1.537, 4.44, 4.721], [-1.54, 4.438, 4.723], [-1.541, 11.545, 5.347], [1.541, 0.887, 5.346], [0.001, 8.878, 5.346], [-3.08, 8.88, 5.349], [1.537, 6.212, 5.352], [-1.539, 6.214, 5.348], [3.078, 3.554, 5.348], [-0.0, 3.549, 5.351], [-4.605, 11.544, 7.232], [3.081, 3.56, 7.236], [-0.003, 3.55, 7.241], [-1.54, 11.543, 7.235], [-1.541, 6.214, 7.24], [0.0, 8.873, 7.236], [-3.084, 8.877, 7.24], [1.534, 6.21, 7.246], [1.549, 2.66, 7.854], [0.006, 0.008, 7.851], [-1.543, 7.997, 7.851], [-0.013, 10.649, 7.852], [-0.01, 5.319, 7.864], [-3.071, 5.318, 7.859], [-1.538, 2.666, 7.878], [-3.075, 10.655, 7.874], [1.56, 2.671, 9.738], [0.01, 0.009, 9.734], [-0.034, 10.629, 9.752], [-1.54, 8.026, 9.754], [-0.039, 5.314, 9.773], [-3.051, 5.3, 9.765], [-1.546, 2.696, 9.792], [-3.048, 10.625, 9.784], [1.495, 6.188, 10.415], [-3.12, 8.852, 10.393], [0.027, 8.856, 10.398], [3.089, 3.561, 10.43], [-1.541, 6.254, 10.404], [-1.534, 11.578, 10.417], [0.035, 3.531, 10.428], [-4.601, 11.544, 10.441], [-3.079, 7.082, 11.849], [1.484, 4.524, 11.982], [-3.012, 12.332, 11.946], [-0.051, 7.171, 11.948], [-0.01, 1.842, 11.959], [-4.578, 9.662, 11.988], [-1.978, 9.518, 13.692], [-2.064, 4.666, 13.551], [3.206, 3.466, 14.3], [-4.302, 11.415, 14.705], [-3.699, 7.124, 14.778], [0.158, 3.344, 15.123], [-0.493, 7.012, 15.169], [-1.319, 11.784, 15.735], [-2.285, 4.78, 16.59], [-2.874, 9.41, 16.76], [2.687, 3.015, 17.115], [0.733, 5.168, 17.696], [0.125, 9.616, 17.68], [1.086, 0.611, 17.841], [-1.476, 7.177, 18.331], [-2.204, 11.545, 19.08], [-0.898, 2.822, 18.777], [1.565, 7.561, 19.659], [-3.768, 9.016, 19.958], [1.912, 3.274, 20.229]]}, "structure_relaxed_in_r2scan": {"lattice_angstrom": [[4.615, 2.664, 0.0], [-6.153, 10.658, 0.0], [-1.569, -2.185, 36.175]], "species": ["Mg", "Mg", "Mg", "Mg", "Mg", "Mg", "In", "In", "In", "In", "In", "Si", "Si", "Si", "Si", "Si", "Si", "Si", "Si", "C", "C", "C", "C", "C", "C", "C", "C", "Si", "Si", "Si", "Si", "Si", "Si", "Si", "Si", "C", "C", "C", "C", "C", "C", "C", "C", "Si", "Si", "Si", "Si", "Si", "Si", "Si", "Si", "C", "C", "C", "C", "C", "C", "C", "C", "Si", "Si", "Si", "Si", "Si", "Si", "Si", "Si", "C", "C", "C", "C", "C", "C", "C", "C", "Si", "Si", "Si", "Si", "Si", "Si", "Si", "Si", "C", "C", "C", "C", "C", "C", "C", "C", "Si", "Si", "Si", "Si", "Si", "Si", "Si", "Si", "C", "C", "C", "C", "C", "C", "C", "C", "Si", "Si", "Si", "Si", "Si", "Si", "Si", "Si", "C", "C", "C", "C", "C", "C", "C", "C", "Si", "Si", "Si", "Si", "Si", "Si", "Si", "Si", "C", "C", "C", "C", "C", "C", "C", "C", "Si", "Si", "Si", "Si", "Si", "Si", "Si", "Si", "C", "C", "C", "C", "C", "C", "C", "C", "Mg", "Mg", "Mg", "Mg", "Mg", "Mg", "In", "In", "In", "Mg", "Mg", "In", "In", "In", "Mg", "Mg", "Mg", "In", "In", "In", "Mg", "Mg", "Mg", "In", "In", "In"], "cartesian_positions_angstrom": [[-3.944, 8.714, -15.531], [1.214, 7.697, -15.523], [1.855, 2.936, -15.464], [-1.531, 9.77, -13.248], [-0.01, 1.748, -13.183], [-1.471, 4.462, -13.148], [-3.078, 7.081, -13.07], [-3.11, 12.398, -13.045], [-0.041, 7.11, -12.988], [1.538, 4.533, -13.028], [-4.662, 9.808, -12.952], [-1.538, 9.779, -10.442], [0.007, 1.783, -10.439], [-1.536, 4.447, -10.431], [-3.076, 7.109, -10.376], [0.002, 7.113, -10.364], [3.077, 1.784, -10.362], [1.545, 4.449, -10.368], [-4.612, 9.773, -10.353], [-0.003, 8.892, -9.764], [-1.539, 6.222, -9.761], [-3.069, 8.884, -9.764], [0.003, 3.556, -9.776], [3.083, 3.561, -9.764], [1.54, 0.894, -9.754], [-1.542, 11.548, -9.76], [1.544, 6.223, -9.758], [-0.002, 8.887, -7.871], [-1.538, 6.217, -7.87], [-0.0, 3.554, -7.881], [-3.072, 8.882, -7.87], [3.08, 3.556, -7.87], [-1.541, 11.545, -7.867], [1.541, 6.22, -7.87], [1.537, 0.892, -7.866], [-1.537, 7.994, -7.244], [0.001, 5.329, -7.248], [-4.615, 7.997, -7.246], [-3.078, 5.332, -7.247], [1.539, 2.668, -7.247], [-1.539, 13.323, -7.244], [3.079, 5.331, -7.247], [-3.077, 10.658, -7.242], [-4.615, 7.994, -5.35], [-3.077, 10.657, -5.349], [-3.077, 5.33, -5.352], [-1.538, 7.994, -5.35], [-1.537, 2.666, -5.351], [-0.0, 5.329, -5.353], [-0.0, 0.001, -5.349], [1.537, 2.666, -5.352], [-1.538, 11.546, -4.719], [1.538, 0.889, -4.72], [0.0, 8.882, -4.719], [-3.077, 8.881, -4.719], [1.538, 6.217, -4.721], [-1.538, 6.217, -4.72], [3.076, 3.554, -4.72], [-0.0, 3.554, -4.719], [-1.538, 11.546, -2.831], [1.538, 0.888, -2.831], [0.0, 8.882, -2.831], [-3.077, 8.882, -2.831], [1.538, 6.217, -2.831], [-1.538, 6.217, -2.831], [3.077, 3.553, -2.831], [0.0, 3.553, -2.831], [-3.077, 12.434, -2.204], [0.0, 1.776, -2.204], [-1.538, 9.77, -2.204], [-4.615, 9.77, -2.204], [0.0, 7.105, -2.204], [-3.077, 7.105, -2.204], [1.538, 4.441, -2.204], [-1.538, 4.441, -2.204], [-3.077, 12.434, -0.317], [0.0, 1.776, -0.317], [-1.538, 9.77, -0.317], [-4.615, 9.77, -0.317], [0.0, 7.105, -0.317], [-3.077, 7.105, -0.317], [1.538, 4.441, -0.317], [-1.538, 4.441, -0.317], [-4.615, 7.993, 0.307], [-3.077, 10.658, 0.307], [-3.077, 5.329, 0.307], [-1.538, 7.993, 0.307], [-1.538, 2.664, 0.307], [0.0, 5.329, 0.307], [0.0, 0.0, 0.307], [1.538, 2.664, 0.307], [-4.615, 7.993, 2.2], [-3.077, 10.658, 2.2], [-3.077, 5.329, 2.2], [-1.538, 7.993, 2.2], [-1.538, 2.664, 2.2], [0.0, 5.329, 2.2], [0.0, 0.0, 2.2], [1.538, 2.664, 2.2], [-3.077, 12.434, 2.831], [0.0, 1.776, 2.831], [-1.538, 9.77, 2.831], [-4.615, 9.77, 2.831], [0.0, 7.105, 2.831], [-3.077, 7.105, 2.831], [1.538, 4.441, 2.831], [-1.538, 4.441, 2.831], [-3.073, 12.433, 4.717], [0.004, 1.774, 4.717], [-1.536, 9.765, 4.72], [-4.612, 9.765, 4.718], [0.003, 7.101, 4.719], [-3.074, 7.102, 4.719], [1.54, 4.438, 4.718], [-1.537, 4.438, 4.721], [-1.538, 11.544, 5.344], [1.544, 0.884, 5.342], [0.005, 8.876, 5.343], [-3.076, 8.878, 5.347], [1.541, 6.21, 5.348], [-1.535, 6.215, 5.345], [3.081, 3.552, 5.344], [0.003, 3.548, 5.345], [-4.6, 11.54, 7.227], [3.088, 3.556, 7.231], [0.003, 3.548, 7.233], [-1.534, 11.537, 7.232], [-1.535, 6.211, 7.236], [0.005, 8.871, 7.232], [-3.076, 8.872, 7.238], [1.541, 6.207, 7.24], [1.554, 2.656, 7.844], [0.013, 0.002, 7.842], [-1.534, 7.994, 7.85], [-0.007, 10.644, 7.851], [-0.003, 5.314, 7.859], [-3.065, 5.314, 7.853], [-1.53, 2.662, 7.869], [-3.07, 10.65, 7.87], [1.565, 2.663, 9.724], [0.018, -0.001, 9.722], [-0.022, 10.62, 9.748], [-1.526, 8.014, 9.748], [-0.027, 5.308, 9.762], [-3.044, 5.296, 9.751], [-1.536, 2.687, 9.773], [-3.044, 10.617, 9.772], [1.508, 6.183, 10.404], [-3.106, 8.845, 10.389], [0.038, 8.846, 10.399], [3.095, 3.551, 10.411], [-1.529, 6.245, 10.397], [-1.526, 11.57, 10.406], [0.044, 3.522, 10.417], [-4.597, 11.539, 10.43], [-3.051, 7.065, 11.833], [1.504, 4.514, 11.941], [-3.014, 12.313, 11.911], [-0.002, 7.143, 11.928], [-0.017, 1.816, 11.918], [-4.57, 9.635, 11.966], [-2.0, 9.608, 13.762], [-1.858, 4.673, 13.649], [3.19, 3.376, 14.252], [-4.347, 11.413, 14.703], [-3.71, 7.195, 14.764], [-0.076, 3.063, 15.575], [-0.515, 7.14, 15.246], [-1.36, 11.811, 15.855], [-2.319, 4.879, 16.623], [-2.914, 9.431, 16.809], [2.68, 3.108, 17.102], [0.757, 5.261, 17.741], [0.096, 9.621, 17.684], [1.042, 0.695, 17.836], [-1.5, 7.217, 18.344], [-2.257, 11.578, 19.077], [-0.926, 2.909, 18.754], [1.515, 7.639, 19.761], [-3.866, 9.088, 20.015], [1.839, 3.307, 20.229]]}}], "notes_on_the_results": {"notes": ["the search could add or remove atoms at the chemical potentials given, as if from a reservoir, and the interface energy includes what that gained; had the two crystals been their only source, with pure elements left over, the same cells would give 1.45 J/m², or less if those elements reacted in turn"]}, "run_times": ["structure search with the learned potential PET-MAD, 3 runs (96 to 181 atoms): 448 to 972 s each on 16 vCPUs (AMD EPYC).", "r²SCAN relaxation in our DFT code, 2 runs (96 to 181 atoms): 160 to 268 s each on 16 vCPUs (Intel Xeon).", "r²SCAN single point in our DFT code (96 atoms): 291 s on 16 vCPUs (Intel Xeon).", "r²SCAN single point in our DFT code (181 atoms): 220 s on 16 vCPUs (Intel Xeon)."]}